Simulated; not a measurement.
{"formula": "SrEuI2F2", "space_group": "P4mm", "property": "band gap", "method": {"name": "HSE06, without phonons or spin–orbit coupling, but for the values that name the coupling", "program": "our DFT code", "known_error": "In our tests on three rock-salt chalcogenides of divalent europium, HSE06's gap was 1 to 1.5 eV narrower than the measured one, and we have no test on its other compounds."}, "notes": ["The least direct gap is taken within one spin.", "With divalent europium this gap depends on the code: VASP's is usually about 0.3 eV narrower than our DFT code's.", "That is with the moments along c, and is only an estimate, since a magnet's band edges may be other states in the two methods.", "The remaining notes are on the crystal's structure and ground state.", "r²SCAN can make the volume of a compound of divalent Eu 5% too small.", "r²SCAN puts europium's filled 4f states too high, so the real gap may be much wider than r²SCAN's.", "r²SCAN+rVV10 can choose the wrong magnetic order, or give one to a crystal that really has none."], "caution": "The crystal's structure or ground state is in some doubt; see the notes after the results.", "values": {"band_gap_eV": 3.59, "gap_type": "indirect", "valence_top_at": "M", "conduction_bottom_at": "Γ", "least_direct_gap_eV": 3.63, "least_direct_gap_at": "Γ", "band_gap_with_spin_orbit_eV": 3.33}, "structure": {"cell": {"a": 4.221, "c": 8.777}, "sites": [["Sr", "1a", 0, 0, 0], ["Eu", "1b", 0.5, 0.5, 0.3053], ["I", "1a", 0, 0, 0.4808], ["I", "1b", 0.5, 0.5, 0.8167], ["F", "2c", 0.5, 0, 0.151]], "relaxed_in": "r²SCAN+rVV10", "starting_structure": "a calculated one from the Open Quantum Materials Database"}, "ground_state": {"method": "r²SCAN+rVV10", "program": "our DFT code", "energy_above_hull_meV_per_atom": 0, "band_gap_eV": 1.49, "band_gap_with_spin_orbit_eV": 1.23, "magnetic_order": "ferromagnetic", "kind_of_order_is_decided_in_this_method": false}, "notes_on_the_results": {"notes": ["Both edges belong to the majority spin.", "The gap with spin–orbit coupling is HSE06's, less the 0.26 eV that the coupling takes from the gap in r²SCAN+rVV10 on this structure.", "The remaining notes are on the crystal's structure and ground state.", "The magnetic order is undecided, since the lowest states are too close to rank with confidence.", "The gap depends on the order: in r²SCAN+rVV10 and on the same k-points, another state, with opposed spins and no net moment, has a gap that is 0.10 eV wider."]}, "run_times": {"this_property": ["Our DFT code, HSE06 single point with band energies (6 atoms, 75 k-points, bands at 6 k-points, spin-polarised): 29 s on 16 vCPUs (Intel Xeon)."]}}